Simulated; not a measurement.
{"formula": "NaNiMnTe3", "space_group": "P2_1/m", "property": "relaxed structure and formation energy", "method": {"name": "r²SCAN", "program": "dft", "known_error": "On magnetic metals in our tests, it missed measured formation enthalpies by 0.08 eV per atom and volumes by 2% on average. Its competing phases and elements may have used any of our builds. Put on one zero, their energies agreed within 0.13 meV per atom in nine of ten, but about one magnetic run in fifty ended in another state."}, "notes": ["A learned potential took the relaxation's first steps, and DFT finished it. No distortion of lower symmetry was looked for, except any that an order of spins or orbitals brings, so the crystal may be unstable against one.", "The values with spin–orbit coupling rest on a further run, with no atom moved and the spins started along c. All the others leave it out.", "The hull is built from a list of measured and predicted phases of these elements, in the same method. Most of those were relaxed by a learned potential and then loosely by DFT, which in a few left the potential's cell as it was.", "In our tests the cohesive energies of 22 transition metals missed by 0.4 eV per atom on average, and a compound carries its elements' errors in proportion.", "The states at the Fermi level are averaged over about 0.1 eV.", "A label such as Te1 counts that element's sites, in the structure's order.", "Our list of phases has no other structure of this formula, so none was compared.", "r²SCAN can give a metal moments that are too large, or that the real one lacks, and can choose the wrong order."], "caution": "Some of these results are doubtful; see the notes after them.", "structure": {"cell": {"a": 8.088, "b": 3.961, "c": 10.115, "beta": 105.73}, "sites": [["Na", "2e", 0.2679, 0.25, 0.2054], ["Ni", "2e", 0.4337, 0.25, 0.9195], ["Mn", "2e", 0.828, 0.25, 0.3469], ["Te", "2e", 0.4077, 0.25, 0.6622], ["Te", "2e", 0.7517, 0.25, 0.0554], ["Te", "2e", 0.9303, 0.25, 0.6393]], "relaxed_in": "r²SCAN", "before_relaxation": {"source": "a calculated one from the Alexandria database", "space_group": "P2_1/m", "cell": {"a": 8.365, "b": 3.859, "c": 9.949, "beta": 113.12}, "sites": [["Na", "2e", 0.2435, 0.25, 0.2187], ["Ni", "2e", 0.4132, 0.25, 0.8948], ["Mn", "2e", 0.7997, 0.25, 0.3287], ["Te", "2e", 0.4123, 0.25, 0.6425], ["Te", "2e", 0.7418, 0.25, 0.045], ["Te", "2e", 0.9512, 0.25, 0.6298]]}}, "values": {"formation_energy_eV_per_atom": -0.491, "energy_above_hull_meV_per_atom": 102, "cohesive_energy_eV_per_atom": 3.12, "band_gap_eV": 0.0, "states_at_fermi_level_per_eV_per_atom": 0.42, "unenhanced_sommerfeld_coefficient_mJ_per_K2_per_mol_of_atoms": 1.0, "density_g_per_cm3": 5.53, "volume_Å3_per_atom": 25.99, "magnetic_order": "ferrimagnetic", "kind_of_order_is_decided_in_this_method": false, "net_moment_μB_per_formula_unit": 2.56, "formation_energy_with_spin_orbit_eV_per_atom": -0.489, "band_gap_with_spin_orbit_eV": 0.0, "states_at_fermi_level_with_spin_orbit_per_eV_per_atom": 0.43, "dimensions_of_bonding": 3, "is_polar": false, "nearest_neighbours_Å": {"Ni–Te": 2.54, "Mn–Te": 2.73, "Na–Te": 3.21}, "neighbours": {"Na": "6 Te (2 at 3.21 and 4 at 3.27 Å) [NaTe₆ trigonal prism]", "Ni": "4 Te (2 at 2.54, 1 at 2.55 and 1 at 2.57 Å) and 2 Ni at 2.60 Å [NiTe₄ tetrahedron, angles 102 to 119°]", "Mn": "6 Te at 2.73 to 2.85 Å [MnTe₆ octahedron, angles 87 to 93°]", "Te1": "1 Ni at 2.55 Å, 2 Mn at 2.73 Å and 2 Na at 3.27 Å", "Te2": "3 Ni (2 at 2.54 and 1 at 2.57 Å), 1 Mn at 2.84 Å and 2 Na at 3.27 Å", "Te3": "3 Mn (2 at 2.76 and 1 at 2.85 Å) and 2 Na at 3.21 Å"}, "shortest_distances_of_other_pairs_Å": {"Na–Ni": 3.5, "Ni–Mn": 3.55, "Na–Na": 3.96, "Mn–Mn": 3.96}, "lowest_mixture_of_other_formulas": [{"formula": "Na2Mn2Te3", "space_group": "C2/c", "share_of_atoms": 0.583, "formation_energy_eV_per_atom": -0.858, "structure_is_by_analogy": true}, {"formula": "Ni3Te4", "space_group": "Fd-3m", "share_of_atoms": 0.292, "formation_energy_eV_per_atom": -0.221, "structure_is_by_analogy": true}, {"formula": "NiTe2", "space_group": "P-3m1", "share_of_atoms": 0.125, "formation_energy_eV_per_atom": -0.225, "structure_is_from": "the Materials Project"}], "energy_above_that_mixture_meV_per_atom": 102}, "notes_on_the_results": {"notes": ["Through its 6 Te, Na shares faces with 2 Na, edges with 3 Ni and 2 Mn, and corners with 2 Ni and 8 Mn. Through its 4 Te, Ni shares edges with 3 Na, 2 Ni and 2 Mn, and corners with 2 Na, 2 Ni (Ni–Te–Ni 103°) and 1 Mn. Through its 6 Te, Mn shares edges with 2 Na, 2 Ni and 4 Mn, and corners with 8 Na and 1 Ni.", "The formation energy is relative to bcc Na, ferromagnetic fcc Ni, antiferromagnetic δ-Mn (lower in r²SCAN than its usual form) and trigonal Te.", "The magnetic order is undecided, since the lowest states are too close to rank with confidence."]}, "run_times": {"relaxation_and_ground_state": ["The learned potential PET-OMat, first guess at the structure, which DFT may not use (12 atoms): 9 s on 4 vCPUs (AMD EPYC).", "r²SCAN single point (12 atoms, 36 k-points, spin-polarised): 1.9 min on 4 vCPUs (Intel Xeon).", "r²SCAN single point, 2 runs (12 atoms, 120 k-points, spin-polarised, light settings): 43 to 64 s each on 16 vCPUs (Intel Xeon).", "r²SCAN relaxation, 4 runs (spin-polarised): from 41 s (12 atoms, 120 k-points, 5 steps) to 13 min (24 atoms, 168 k-points, 20 steps) on 16 vCPUs (Intel Xeon), summing to 17 min.", "r²SCAN single point, 34 runs (spin-polarised): from 12 s (12 atoms, 120 k-points, light settings) to 85 s (24 atoms, 168 k-points) on 16 vCPUs (Intel Xeon), summing to 22 min.", "r²SCAN single point with band energies (12 atoms, 336 k-points, bands at 222 k-points, spin-polarised): 98 s on 16 vCPUs (Intel Xeon).", "r²SCAN single point with density of states (12 atoms, 70 k-points, 560-point k-mesh for the density of states, spin-polarised): 39 s on 16 vCPUs (Intel Xeon).", "r²SCAN+SOC single point with density of states (12 atoms, 70 k-points, 560-point k-mesh for the density of states): 2.2 min on 16 vCPUs (Intel Xeon).", "Together these used 12 vCPU-hours."]}}